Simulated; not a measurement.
{"formula": "MnS", "space_group": "F-43m", "property": "infrared spectrum", "method": {"name": "r²SCAN, from the harmonic vibrations at Γ and the Born charges, with those charges from Berry phases, and with the electronic permittivity in HSE06", "program": "dft", "known_error": "In our tests of r²SCAN on 200 measured infrared and Raman lines of 41 crystals, half of the frequencies were within 1.6% and nine in ten within 7%, soft ones worst, but no intensity was compared with a measurement; none of those tests was on a magnet."}, "notes": ["In our tests HSE06's electronic permittivity was 5% below the measured one in MnO, and 7 to 25% below PBEsol+U's in four oxides.", "By symmetry, the optical modes are T2, seen in both Raman and infrared spectra.", "The magnetic order has less symmetry than the atoms, and the modes are averaged over its domains, so any splitting that it causes is left out.", "The lines are at their harmonic, transverse frequencies. Stability away from Γ wasn't calculated. Intensities are areas, averaged over directions and for a mole of the formula as it's written. A relative one has the largest as 100. Only the main shares of the kinetic energy are given.", "The remaining notes are on the crystal's structure and ground state.", "r²SCAN can choose the wrong magnetic order, or give one to a crystal that really has none."], "caution": "The crystal's structure or ground state is in some doubt; see the notes after the results.", "values": {"infrared_active_lines": 1, "strongest_line_cm-1": 286, "its_intensity_km_per_mol": 519, "total_intensity_km_per_mol": 519, "highest_polar_longitudinal_frequency_cm-1": 349, "lines": [{"frequency_cm-1": 286, "symmetry": "T2", "relative_intensity": 100, "raman_active": true, "kinetic_energy": "S 63%, Mn 37%"}]}, "structure": {"cell": {"a": 5.541}, "sites": [["Mn", "4a", 0, 0, 0], ["S", "4c", 0.25, 0.25, 0.25]], "relaxed_in": "r²SCAN", "starting_structure": "a measured one from the Crystallography Open Database"}, "ground_state": {"method": "r²SCAN", "program": "dft", "energy_above_hull_meV_per_atom": 0, "magnetic_order": "antiferromagnetic"}, "notes_on_the_results": {"notes": ["The Born charges, as means over directions and each element's atoms, are 1.90 for Mn and −1.90 for S. A flat surface's strongest phonon polariton, at which the permittivity is −1, lies at 340 cm⁻¹.", "The remaining notes are on the crystal's structure and ground state.", "In its magnetic order, a distortion strains the crystal by up to 0.5%, which is averaged out in the structure that is given.", "Without a U, the gap in r²SCAN of a compound with moments on an open d shell can be several times too narrow."]}, "run_times": {"this_property": ["r²SCAN finite-difference Γ-point phonons with their ground state (8 atoms, 5×5×5 k-mesh, spin-polarised): 49 s on 16 vCPUs (AMD EPYC).", "r²SCAN single point with Berry-phase polarisation, 2 runs (8 atoms, 6×6×6 k-mesh, spin-polarised): 11 to 28 s each on 4 vCPUs (AMD EPYC).", "r²SCAN single point with Berry-phase polarisation, 3 runs (8 atoms, 6×6×6 k-mesh, spin-polarised): 15 to 17 s each on 16 vCPUs (AMD EPYC), summing to 47 s.", "HSE06 single point (8 atoms, 32 k-points, spin-polarised): 11 s on 16 vCPUs (AMD EPYC).", "HSE06 DFPT permittivity and Born charges with their ground state (8 atoms, 32 k-points, further k-points of its own for the field's response, spin-polarised): 2.4 min on 16 vCPUs (AMD EPYC).", "Together these used 69 vCPU-minutes."]}}